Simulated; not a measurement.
{"formula": "LiSr2SiO4F", "space_group": "P2_1/m", "property": "Seebeck coefficient against doping and temperature", "of": {"carriers": "electrons"}, "method": {"name": "Boltzmann equation at a constant relaxation time, on HSE06's bands with spin–orbit coupling, as our own script fitted them to its levels and r²SCAN's", "program": "The DFT code and BoltzTraP2 26.3.1", "known_error": "In our only tests with gaps over 1 eV in r²SCAN, on three oxides and TiCoSb, whose gaps reach 2.2 eV, it fell short of all 14 measured coefficients, typically by a third."}, "notes": ["BoltzTraP2 interpolated the bands from 227 k-points that symmetry leaves distinct, and misses further points near the edges by about 1 meV.", "Each mass is that of one parabolic band with as many electrons and the same conductivity or Seebeck coefficient.", "The values without an axis are for grains of all orientations side by side. In so low a symmetry the axes are the conductivity's principal ones, which are found anew at each doping and temperature.", "While one sign of carrier conducts, the coefficient depends on how the relaxation time changes with energy, and not on its length. The second set of values has scattering in proportion to the density of states, which in doped crystals missed measurements by more, nearly always falling short, and sometimes had the wrong sign.", "The highest power factor is sought among the dopings of 10¹⁷ to 10²¹ per cm³ that give the coefficient the carriers' own sign, and leave the Fermi level within 0.5 eV of the gap.", "Doping only moves the Fermi level in the static crystal's bands, which is crude at 10²¹ per cm³. Phonon drag and polarons are left out, and whether the crystal can be so doped or so heated isn't calculated.", "The remaining notes are on the crystal's structure and ground state.", "The gap in r²SCAN is typically 20 to 30% too narrow, by our tests."], "caution": "Some of these results are doubtful; see the notes after them.", "structure": {"cell": {"a": 6.547, "b": 5.402, "c": 6.936, "beta": 112.52}, "sites": [["Li", "2e", 0.148, 0.25, 0.8813], ["Sr", "2e", 0.1601, 0.25, 0.3732], ["Sr", "2e", 0.6355, 0.25, 0.8996], ["Si", "2e", 0.6546, 0.25, 0.3347], ["O", "2e", 0.4032, 0.25, 0.1563], ["O", "2e", 0.6601, 0.25, 0.5693], ["O", "4f", 0.2233, 0.5069, 0.7115], ["F", "2a", 0, 0, 0]], "relaxed_in": "r²SCAN", "starting_structure": "a calculated one from the Materials Project"}, "values": {"net_doping_per_cm3": [1e+18, 1e+19, 1e+20, 1e+21], "seebeck_coefficient_microvolt_per_K": {"300 K": [-396, -206, -65, null], "600 K": [-486, -291, -119, null], "900 K": [-539, -343, -160, null]}, "seebeck_coefficient_with_scattering_by_density_of_states_microvolt_per_K": {"300 K": [-347, -163, -40, null], "600 K": [-437, -243, -81, null], "900 K": [-488, -292, -115, null]}, "seebeck_coefficient_by_axis_microvolt_per_K": {"best conducting": {"300 K": [-396, -206, -65, null], "600 K": [-487, -292, -120, null], "900 K": [-542, -345, -163, null]}, "second": {"300 K": [-396, -206, -64, null], "600 K": [-486, -290, -118, null], "900 K": [-538, -342, -159, null]}, "third": {"300 K": [-395, -205, -64, null], "600 K": [-485, -290, -118, null], "900 K": [-538, -341, -158, null]}}, "conductivity_over_relaxation_time_1e18_per_ohm_m_s": {"300 K": [0.059, 0.59, 5.6, null], "600 K": [0.057, 0.57, 5.5, null], "900 K": [0.056, 0.55, 5.3, null]}, "conductivity_over_relaxation_time_by_axis_1e18_per_ohm_m_s": {"best conducting": {"300 K": [0.064, 0.64, 6.2, null], "600 K": [0.063, 0.62, 6.1, null], "900 K": [0.061, 0.61, 5.9, null]}, "second": {"300 K": [0.059, 0.59, 5.6, null], "600 K": [0.057, 0.57, 5.4, null], "900 K": [0.055, 0.55, 5.3, null]}, "third": {"300 K": [0.055, 0.54, 5.1, null], "600 K": [0.053, 0.52, 5.0, null], "900 K": [0.051, 0.5, 4.8, null]}}, "fermi_level_above_the_conduction_band_bottom_eV": {"300 K": [-0.05, 0.02, 0.16, null], "600 K": [-0.16, -0.04, 0.15, null], "900 K": [-0.29, -0.11, 0.12, null]}, "conductivity_mass_in_electron_masses": {"300 K": [0.48, 0.48, 0.5, null], "600 K": [0.49, 0.49, 0.51, null], "900 K": [0.51, 0.51, 0.53, null]}, "seebeck_mass_in_electron_masses": {"300 K": [0.47, 0.47, 0.47, null], "600 K": [0.47, 0.47, 0.48, null], "900 K": [0.48, 0.48, 0.48, null]}, "highest_power_factor_over_relaxation_time_1e10_W_per_m_K2_s": {"300 K": 2.8, "600 K": 7.8, "900 K": 14}, "doping_at_that_power_factor_per_cm3": {"300 K": 3e+19, "600 K": 8e+19, "900 K": 1e+20}, "seebeck_coefficient_at_that_power_factor_microvolt_per_K": {"300 K": -129, "600 K": -136, "900 K": -137}, "gap_of_these_bands_eV": 6.73}, "ground_state": {"method": "r²SCAN", "program": "dft", "energy_above_hull_meV_per_atom": 5, "magnetic_order": "none"}, "notes_on_the_results": {"notes": ["The bands are r²SCAN's, corrected by a fit to HSE06's own levels at 40 k-points. Near the edges the fit misses a point that is left out of it by about 1 meV, on average.", "The bands have a gap of 6.73 eV, against a gap of 5.79 eV in r²SCAN with spin–orbit coupling.", "Within 0.3 eV of their bottom, the conduction bands have minima at Γ (one valley).", "A null Seebeck coefficient at one doping is where the Fermi level would lie over 0.5 eV beyond the gap, which wasn't calculated."]}, "run_times": {"this_property": ["r²SCAN+SOC single point with band energies, 5 runs (18 atoms, 48 k-points): from 17 s (bands at 42 k-points) to 36 s (bands at 56 k-points) on 16 vCPUs, summing to 2.1 min.", "Gaussian-process model of a hybrid's correction to the bands, 3 runs: 2 to 5 s each on 4 vCPUs (AMD EPYC), summing to 9 s.", "HSE06+SOC single point with band energies, 2 runs (18 atoms, 3×3×3 k-mesh, light settings): 2.1 min (bands at 12 k-points) and 2.9 min (bands at 18 k-points) on 16 vCPUs (Intel Xeon).", "BoltzTraP2, band interpolation and Boltzmann transport (18 atoms, 12 bands, 227 irreducible k-points): 5 s on 4 vCPUs (AMD EPYC).", "BoltzTraP2, band interpolation and search for valleys (18 atoms, 12 bands, 227 irreducible k-points): 3 s on 4 vCPUs (AMD EPYC).", "Together these used 1.9 vCPU-hours."]}}